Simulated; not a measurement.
{"property": "hyperfine couplings of a paramagnetic defect, as ESR and ENDOR would see them", "host": "rock-salt MgO", "formula": "MgO", "defect": "Li on a site of Mg next to N on a site of O", "symbol": "Li_Mg–N_O", "charge": -1, "spin_S": "1/2", "method": "Every coupling is calculated by DFT, and not measured, in the plane-wave PAW program VASP 6.6.1 (a patched build), with the tensors as in Szász, Hornos, Marsman and Gali (Phys. Rev. B 88, 075202). Each is under its method's name: the screened hybrid HSE06; DD-PBE0, an unscreened hybrid with a share of 1/ε∞ = 0.333 of exact exchange (with ε∞ from r²SCAN in our DFT code); the meta-GGA r²SCAN; or the GGA PBEsol. With less exact exchange a trapped carrier tends to spread further. The cell has 160 sites, on r²SCAN's lattice from our DFT code, with the Γ point alone, a cutoff of 435 eV and the PAW files Li_sv_GW, Mg_pv, N and O. The starting structure and the spin came from an earlier search over sites, shapes and spins, in r²SCAN and HSE06 in our DFT code. HSE06 relaxed it at that spin, aiming at forces under 0.05 eV/Å. Each method was then made self-consistent at that one structure and spin, from HSE06's orbitals. The contact term includes VASP's perturbative term for the core's polarisation at N and O, which VASP finds with a GGA's potential in every method. It leaves out the frozen core's polarisation at Mg. The calculation is scalar-relativistic, with no spin–orbit coupling, and so has no g shift and no orbital term. It has no vibrations either. Nuclear spins, moments and abundances are from EasySpin's table, after Stone (IAEA INDC(NDS)-0658 and 0650).", "lab_check": "For nuclei other than transition-metal guests' own, the method passed its check against 73 measured couplings of 45 centres: HSE06's median error in a coupling's size was 7%, with 65 within 30%. DD-PBE0's was 7%, r²SCAN's 10% and PBEsol's 19%. HSE06's median error in 16 measured quadrupole couplings' sizes was 8%, and 58 of 71 centres had the point group of their source's model. Signs weren't checked, and many of the measured values were read from abstracts or from others' tables. Another 8 measured centres have no finished calculation.", "known_error": "In tests in HSE06 on a few centres, the largest coupling of the atom with the most spin changed by up to 7% in a cell twice as large (5 centres, in SiC, AlN, Si₃N₄ and HfO₂), by up to 3% with a higher cutoff and finer grids (9 centres), and by under 1% when relaxed further (10). In the first two of those tests, weaker couplings changed by up to 11% and 6%. All of those were at the Γ point. For five more centres in smaller cells of InGaZnO₄, In₂O₃ and ZnO, three of them at a mean-value point, the higher cutoff and finer grids changed none by over 4%. In narrower gaps the spin reaches further, and the errors are larger: for Se⁺ in Si, in PBEsol, 512 sites on a mesh changed the nearest Si's coupling by about 20%, and a weaker one by over a factor of two. Each PAW file was tested on a few small radicals or free ions, against all-electron X2C in PySCF in the same functional, with the coupling's operator by our own code. Each isotope below has VASP's error in a for the worst test with s-like spin, and for the worst with pure p or d spin, whose a comes from polarisation alone, where there was such a test. Those errors are percentages of the all-electron HSE06 value, and a positive one lies on the side away from zero. With p or d spin, much of r²SCAN's and PBEsol's difference from HSE06 in a is this error in the core's treatment, so b and the atoms' spins compare the functionals more fairly. The field gradients weren't tested in that way. Quadrupole couplings of B, Zn, Ga, Ge and In may be somewhat off. Searching 61 defects again, with three times the random moves, found a lower state at 7 of their 183 stable charges (4%).", "definitions": "Couplings are for H = S·A·I, with the state's whole spin S, and include the sign of the isotope's magnetic moment. The isotropic part a is the contact term. The axial part b is half of the dipolar principal value of largest size, so an axial tensor has a + 2b along its axis and a − b across it. At g = 2, 28.0 MHz splits a line by 1 mT. Vzz is the electric field gradient's principal value of largest size, and η is |Vxx − Vyy|/|Vzz|. In the methods other than HSE06, b and Vzz are from the principal values whose axes lie nearest to HSE06's. An atom's spin is the net spin, in electrons, of all the space that is nearer to it than to any other atom, so a vacancy's is shared among its neighbours. The parts by angular momentum are those within its PAW sphere, which misses much of a diffuse orbital and can take in some of a neighbour's. Places are in Å from the defect's middle. They and the axes are in the Cartesian frame of the primitive cell below. A small v is a vacancy.", "notes": ["The quadrupole coupling of Li may be somewhat too large. "], "structure_in_HSE06": {"in_words": "One Li lies on a 6-fold site of Mg, with 5 O at 2.04 to 2.17 Å and 1 N at 2.23 Å. One N lies on a 6-fold site of O, with 5 Mg at 2.10 to 2.14 Å and 1 Li at 2.23 Å. Those two atoms are 2.23 Å apart.", "atoms_as_element_x_y_z_spin": ["Li 0.00 1.12 0.00 0.04", "N 0.00 -1.12 0.00 0.80", "O 0.00 3.15 0.00 0.00", "Mg 0.00 -1.07 -2.10 0.00", "Mg -2.10 -1.07 0.00 0.00", "Mg 2.10 -1.07 0.00 0.00", "Mg 0.00 -1.07 2.10 0.00", "Mg 0.00 -3.26 0.00 0.05", "O 0.00 1.01 -2.16 0.01", "O -2.16 1.01 0.00 0.01", "O 2.16 1.01 0.00 0.01", "O 0.00 1.01 2.16 0.01", "Mg 0.00 3.08 -2.08 0.00", "Mg -2.08 3.08 0.00 0.00", "Mg 2.08 3.07 0.00 0.00", "Mg 0.00 3.07 2.08 0.00", "Mg -2.07 1.00 -2.07 0.00", "Mg 2.07 1.00 -2.07 0.00", "Mg -2.07 1.00 2.07 0.00", "Mg 2.07 1.00 2.07 0.00"]}, "spin_on_all_atoms_by_element": {"HSE06": {"Li": 0.04, "Mg": 0.04, "N": 0.8, "O": 0.12}, "DD-PBE0": {"Li": 0.04, "Mg": 0.04, "N": 0.81, "O": 0.11}, "r²SCAN": {"Li": 0.03, "Mg": 0.04, "N": 0.79, "O": 0.14}, "PBEsol": {"Li": 0.03, "Mg": 0.04, "N": 0.73, "O": 0.2}}, "isotopes": {"¹⁴N": {"I": "1", "γ/2π_MHz/T": 3.078, "Q_barn": 0.02044, "natural_abundance_percent": 99.632, "tests_on_radicals": {"with s-like spin": {"all_electron_a_in_HSE06_MHz": 127, "VASP's_error_percent": {"HSE06": 2, "r²SCAN": 13, "PBEsol": 5}}, "with pure p spin": {"all_electron_a_in_HSE06_MHz": 26.2, "VASP's_error_percent": {"HSE06": 6, "r²SCAN": 67, "PBEsol": 22}}, "VASP's_error_in_b_in_HSE06_percent": 3}}, "⁷Li": {"I": "3/2", "γ/2π_MHz/T": 16.548, "Q_barn": -0.04, "natural_abundance_percent": 92.41, "tests_on_radicals": {"with s-like spin": {"all_electron_a_in_HSE06_MHz": 385, "VASP's_error_percent": {"HSE06": -5, "r²SCAN": -7, "PBEsol": -4}}}}, "²⁵Mg": {"I": "5/2", "γ/2π_MHz/T": -2.608, "Q_barn": 0.199, "natural_abundance_percent": 10.0, "tests_on_radicals": {"with s-like spin": {"all_electron_a_in_HSE06_MHz": -177, "VASP's_error_percent": {"HSE06": 0, "r²SCAN": -6, "PBEsol": 0}}, "VASP's_error_in_b_in_HSE06_percent": 1}}, "¹⁷O": {"I": "5/2", "γ/2π_MHz/T": -5.774, "Q_barn": -0.0256, "natural_abundance_percent": 0.038, "tests_on_radicals": {"with s-like spin": {"all_electron_a_in_HSE06_MHz": -275, "VASP's_error_percent": {"HSE06": 3, "r²SCAN": 15, "PBEsol": 6}}, "with pure p spin": {"all_electron_a_in_HSE06_MHz": -58.8, "VASP's_error_percent": {"HSE06": 5, "r²SCAN": 69, "PBEsol": 19}}, "VASP's_error_in_b_in_HSE06_percent": 2}}}, "about_the_shells": "No symmetry was imposed on the runs. The approximate point group has those of the crystal's operations that keep the nearby atoms within 0.07 Å (0.2 Å in a flexible network, if its bonds match), and the main spins and their couplings within 15%, in HSE06 or on a mesh if one was run. Spins and tensors are averaged over it, since the supercell and its k-point often have less symmetry than the defect. Where they split like nuclei by more than that, the group found is too low. A shell is the nuclei of one element that lie about as far from the defect's middle and whose principal values match within about 5% of the largest, by symmetry or by chance. Its values are their mean, and its place, neighbours and axis are those of one of them. Only the defect's own atoms, those with the most spin and the most strongly coupled are given, and none that lies nearly as close to the defect's image in the next cell. The values are for one frozen structure, whose spin can be gathered on fewer atoms than ESR finds. A real centre that hops or tunnels between like distortions shows their average, and one on another of the host's sites may differ.", "approximate_point_group": "C4v", "shells": [{"nucleus": "¹⁴N", "count": 1, "role": "the defect's own and the one with the most spin in HSE06", "place_Å": "0.00 -1.12 0.00", "neighbours": "5 Mg at 2.10 to 2.14 Å and 1 Li at 2.23 Å", "spin_on_each_atom": {"HSE06": 0.802, "DD-PBE0": 0.815, "r²SCAN": 0.788, "PBEsol": 0.73}, "spin_in_its_sphere_in_HSE06": {"s": 0.016, "p": 0.514}, "isotropic_a_MHz": {"HSE06": 14.2, "DD-PBE0": 14.9, "r²SCAN": 37.3, "PBEsol": 14.2}, "core's_part_of_a_in_HSE06_MHz": -35.2, "axial_b_MHz": {"HSE06": 36.3, "DD-PBE0": 36.6, "r²SCAN": 36.3, "PBEsol": 32.8}, "principal_values_in_HSE06_MHz": [86.8, -22.1, -22.1], "axis_of_b_in_HSE06": "0.00 1.00 0.00", "quadrupole_coupling_eQVzz/h_MHz": {"HSE06": 6.99, "DD-PBE0": 7.07, "r²SCAN": 6.9, "PBEsol": 6.37}, "η_in_HSE06": 0.0}, {"nucleus": "⁷Li", "count": 1, "role": "the defect's own", "place_Å": "0.00 1.12 0.00", "from_the_nearest_atom_with_the_most_spin_Å": 2.23, "neighbours": "5 O at 2.04 to 2.17 Å and 1 N at 2.23 Å", "spin_on_each_atom": {"HSE06": 0.036, "DD-PBE0": 0.037, "r²SCAN": 0.033, "PBEsol": 0.032}, "spin_in_its_sphere_in_HSE06": {"s": 0.001, "p": 0.003}, "isotropic_a_MHz": {"HSE06": 8.86, "DD-PBE0": 9.64, "PBEsol": 5.67}, "axial_b_MHz": {"HSE06": 3.66, "DD-PBE0": 3.72, "r²SCAN": 3.65, "PBEsol": 3.23}, "principal_values_in_HSE06_MHz": [16.2, 5.2, 5.2], "axis_of_b_in_HSE06": "0.00 1.00 0.00", "quadrupole_coupling_eQVzz/h_MHz": {"HSE06": -0.02, "DD-PBE0": -0.02, "r²SCAN": -0.02, "PBEsol": 0.0}}, {"nucleus": "²⁵Mg", "count": 1, "place_Å": "0.00 -3.26 0.00", "from_the_nearest_atom_with_the_most_spin_Å": 2.14, "neighbours": "5 O at 2.06 to 2.11 Å and 1 N at 2.14 Å", "spin_on_each_atom": {"HSE06": 0.049, "DD-PBE0": 0.05, "r²SCAN": 0.047, "PBEsol": 0.044}, "spin_in_its_sphere_in_HSE06": {"s": 0.005, "p": 0.01, "d": 0.006}, "isotropic_a_MHz": {"HSE06": -11.3, "DD-PBE0": -11.9, "r²SCAN": -9.98, "PBEsol": -9.33}, "axial_b_MHz": {"HSE06": -2.41, "DD-PBE0": -2.44, "r²SCAN": -2.44, "PBEsol": -2.11}, "principal_values_in_HSE06_MHz": [-16.1, -8.88, -8.88], "axis_of_b_in_HSE06": "0.00 1.00 0.00", "quadrupole_coupling_eQVzz/h_MHz": {"HSE06": 2.4, "DD-PBE0": 2.6, "r²SCAN": 2.02, "PBEsol": 1.27}, "η_in_HSE06": 0.0}, {"nucleus": "¹⁷O", "count": 4, "place_Å": "0.00 -3.22 2.11", "from_the_nearest_atom_with_the_most_spin_Å": 2.97, "neighbours": "6 Mg at 2.09 to 2.15 Å", "spin_on_each_atom": {"HSE06": 0.015, "DD-PBE0": 0.014, "r²SCAN": 0.017, "PBEsol": 0.022}, "spin_in_its_sphere_in_HSE06": {"s": 0.001, "p": 0.013}, "isotropic_a_MHz": {"HSE06": -4.71, "DD-PBE0": -4.99, "r²SCAN": -5.38, "PBEsol": -3.36}, "core's_part_of_a_in_HSE06_MHz": 2.21, "axial_b_MHz": {"HSE06": -2.98, "DD-PBE0": -2.77, "r²SCAN": -3.34, "PBEsol": -3.91}, "principal_values_in_HSE06_MHz": [-10.7, -1.73, -1.73], "axis_of_b_in_HSE06": "0.00 -0.64 0.77", "quadrupole_coupling_eQVzz/h_MHz": {"HSE06": -0.1, "DD-PBE0": -0.1, "r²SCAN": -0.1, "PBEsol": -0.13}}, {"nucleus": "¹⁷O", "count": 4, "place_Å": "2.16 1.01 0.00", "from_the_nearest_atom_with_the_most_spin_Å": 3.03, "neighbours": "5 Mg at 2.04 to 2.08 Å and 1 Li at 2.17 Å", "spin_on_each_atom": {"HSE06": 0.014, "DD-PBE0": 0.013, "r²SCAN": 0.017, "PBEsol": 0.023}, "spin_in_its_sphere_in_HSE06": {"s": 0.001, "p": 0.012}, "isotropic_a_MHz": {"HSE06": -4.5, "DD-PBE0": -4.7, "r²SCAN": -5.49, "PBEsol": -3.38}, "core's_part_of_a_in_HSE06_MHz": 2.03, "axial_b_MHz": {"HSE06": -2.73, "DD-PBE0": -2.51, "r²SCAN": -3.28, "PBEsol": -3.94}, "principal_values_in_HSE06_MHz": [-9.97, -1.77, -1.77], "axis_of_b_in_HSE06": "0.78 0.62 0.00", "quadrupole_coupling_eQVzz/h_MHz": {"HSE06": 0.48, "DD-PBE0": 0.49, "r²SCAN": 0.44, "PBEsol": 0.41}, "η_in_HSE06": 0.08}, {"nucleus": "²⁵Mg", "count": 4, "place_Å": "0.00 -1.07 2.10", "from_the_nearest_atom_with_the_most_spin_Å": 2.1, "neighbours": "5 O at 2.08 to 2.15 Å and 1 N at 2.10 Å", "spin_on_each_atom": {"HSE06": -0.002, "DD-PBE0": -0.002, "r²SCAN": -0.003, "PBEsol": -0.002}, "spin_in_its_sphere_in_HSE06": {"s": -0.002, "p": -0.002}, "isotropic_a_MHz": {"HSE06": 3.7, "DD-PBE0": 3.78, "r²SCAN": 3.76, "PBEsol": 3.62}, "axial_b_MHz": {"HSE06": -0.2, "DD-PBE0": -0.19, "r²SCAN": -0.15, "PBEsol": -0.19}, "principal_values_in_HSE06_MHz": [3.95, 3.84, 3.31], "axis_of_b_in_HSE06": "0.00 -0.10 0.99", "quadrupole_coupling_eQVzz/h_MHz": {"HSE06": -5.8, "DD-PBE0": -5.78, "r²SCAN": -6.07, "PBEsol": -5.83}, "η_in_HSE06": 0.27}, {"nucleus": "¹⁷O", "count": 4, "place_Å": "2.13 -1.10 2.13", "from_the_nearest_atom_with_the_most_spin_Å": 3.01, "neighbours": "6 Mg at 2.07 to 2.13 Å", "spin_on_each_atom": {"HSE06": -0.002, "DD-PBE0": -0.002, "r²SCAN": -0.002, "PBEsol": -0.002}, "spin_in_its_sphere_in_HSE06": {"p": -0.001}, "isotropic_a_MHz": {"HSE06": 1.75, "DD-PBE0": 1.8, "r²SCAN": 2.08, "PBEsol": 1.86}, "core's_part_of_a_in_HSE06_MHz": -0.14, "axial_b_MHz": {"HSE06": -0.14, "DD-PBE0": -0.13, "r²SCAN": -0.11, "PBEsol": -0.14}, "principal_values_in_HSE06_MHz": [1.93, 1.86, 1.47], "axis_of_b_in_HSE06": "0.70 -0.12 0.70", "quadrupole_coupling_eQVzz/h_MHz": {"HSE06": 0.34, "DD-PBE0": 0.34, "r²SCAN": 0.36, "PBEsol": 0.38}, "η_in_HSE06": 0.06}, {"nucleus": "¹⁷O", "count": 1, "place_Å": "0.00 3.15 0.00", "from_the_nearest_atom_with_the_most_spin_Å": 4.27, "neighbours": "1 Li at 2.04 Å and 5 Mg at 2.04 to 2.08 Å", "spin_on_each_atom": {"HSE06": 0.001, "DD-PBE0": 0.001, "r²SCAN": 0.001, "PBEsol": 0.002}, "spin_in_its_sphere_in_HSE06": {"p": 0.001}, "isotropic_a_MHz": {"HSE06": -0.45, "DD-PBE0": -0.41, "r²SCAN": -0.55, "PBEsol": -0.65}, "core's_part_of_a_in_HSE06_MHz": 0.12, "axial_b_MHz": {"HSE06": -0.29, "DD-PBE0": -0.27, "r²SCAN": -0.34, "PBEsol": -0.49}, "principal_values_in_HSE06_MHz": [-1.03, -0.15, -0.15], "axis_of_b_in_HSE06": "0.00 1.00 0.00", "quadrupole_coupling_eQVzz/h_MHz": {"HSE06": 0.61, "DD-PBE0": 0.61, "r²SCAN": 0.6, "PBEsol": 0.57}, "η_in_HSE06": 0.0}], "agreement_between_methods": {"about": "Each is against HSE06. The overlap is 1 − Σ|s − s′|/Σ(|s| + |s′|) over all atoms, and is 1 where their spins are the same. The counts and the mean are over the shells above that have a principal value of 5 MHz or more in HSE06, and the mean is of the changes' sizes, in the principal value whose axis lies nearest to that of HSE06's largest.", "DD-PBE0": {"overlap_of_the_atoms'_spins": 0.99, "shells_with_the_same_sign_of_a": "5 of 5", "same_strongest_shell": true, "mean_change_in_the_largest_principal_value_percent": 3}, "r²SCAN": {"overlap_of_the_atoms'_spins": 0.97, "shells_with_the_same_sign_of_a": "4 of 4", "same_strongest_shell": true, "mean_change_in_the_largest_principal_value_percent": 17}, "PBEsol": {"overlap_of_the_atoms'_spins": 0.92, "shells_with_the_same_sign_of_a": "5 of 5", "same_strongest_shell": true, "mean_change_in_the_largest_principal_value_percent": 13}}, "host_crystal": {"space_group": "Fm-3m", "primitive_cell_Å": ["2.1019 -2.1019 0.0000", "-2.1019 0.0000 -2.1019", "2.1019 2.1019 0.0000"], "supercell_matrix": [[1, 4, 5], [-1, -2, 3], [3, -2, -1]], "nearest_image_Å": 12.6}, "run_times": ["a rough start in PBEsol or PBEsol+U, an HSE06 relaxation, and the couplings in HSE06 and then in the three other methods, in VASP (160 atoms): 5,031 s on 16 vCPUs (AMD EPYC)."]}